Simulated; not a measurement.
{"formula": "Nb2Pd9Ga", "space_group": "P4/mmm", "property": "Bader charges", "method": {"name": "r²SCAN, with Bader's analysis of the density", "program": "our DFT code", "known_error": "In our tests on over 100 crystals, our DFT code's and VASP's mean charges of an element differed by 0.01 e in the median, and by about 0.3 e at most, in perchlorates, where our DFT code's match a calculation with all the electrons."}, "notes": ["Sites are numbered by element in the order of the structure's list, and are given only where an element's atoms differ by 0.05 e or more.", "A Bader charge is not an oxidation state: in a salt it's usually smaller, and in an alloy it also counts how the atoms share the space.", "Our own script averages the atoms' charges, and gives any maximum of the density on a bond between two like atoms of a non-metal or metalloid to those atoms.", "Electrons between the atoms, as in an electride, count as an atom's unless the density has a maximum there."], "caution": "The crystal's structure or ground state is in some doubt; see the notes after the results.", "structure": {"cell": {"a": 3.917, "c": 11.805}, "sites": [["Nb", "2g", 0, 0, 0.3275], ["Pd", "1c", 0.5, 0.5, 0], ["Pd", "2e", 0, 0.5, 0.5], ["Pd", "2h", 0.5, 0.5, 0.3346], ["Pd", "4i", 0, 0.5, 0.1679], ["Ga", "1a", 0, 0, 0]], "relaxed_in": "r²SCAN", "starting_structure": "a calculated one from the Alexandria database"}, "values": {"mean_charges_e": {"Nb": 1.5, "Pd": -0.4, "Ga": 0.59}, "charges_of_unlike_sites_e": {"Pd1": -0.28, "Pd2": -0.47, "Pd3": -0.47, "Pd4": -0.36}, "mean_basin_volumes_Å3": {"Nb": 12.7, "Pd": 15.9, "Ga": 12.7}}, "ground_state": {"method": "r²SCAN", "program": "our DFT code", "energy_above_hull_meV_per_atom": 44, "magnetic_order": "none", "kind_of_order_is_decided_in_this_method": false}, "notes_on_the_results": {"notes": ["The remaining notes are on the crystal's structure and ground state.", "The magnetic order is undecided, since the lowest states are too close to rank with confidence."]}, "run_times": {"this_property": ["Our DFT code, r²SCAN single point with Bader charges (12 atoms, 486 k-points): 59 s on 4 vCPUs (Intel Xeon)."]}}